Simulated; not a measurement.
{"material": "amorphous Ta₀.₉Y₀.₁O₂.₄ on GaN", "family": "amorphous insulators on GaN and silicon carbide", "design": {"channel": "GaN", "host": "Ta", "guest": "Y", "share": 0.1, "nitrogen": 0}, "what": "one cell of amorphous Ta₀.₉Y₀.₁O₂.₄", "formula": "Ta27Y3O72", "method": "Quenched from the melt with the learned potential PET-MAD, which also gave the vibrations, and relaxed with its cell in r²SCAN (our DFT code). The gap with vibrations is from one snapshot, so its difference from the gap at rest is noisy. A gap is at Γ. It passes over one filled level for every 20 anions, and up to as many empty ones that are spread over fewer than ten atoms. The optical permittivity is from r²SCAN in VASP.", "check_against_measurements": {"summary": "Barriers for holes were compared with 18 photoemission values from three groups, mostly of simple oxides on GaN. A change of insulator within one group's values was 0.63 eV off, against 1.03 eV for predicting no change, but among the metal oxides alone it was hardly better than predicting no change. Barriers for electrons failed the same check (1.6 eV off, no better than no change), and oxynitrides, the interface's own dipole and the other properties are unchecked.", "properties": {"barrier for holes": {"bar": "missed, with an error in a change of 0.63 eV, where 0.5 was allowed and predicting no change gives 1.03", "least_change_taken_as_resolved": "0.65 eV"}}, "failed": {"barrier for electrons": "an error in a change of 1.63 eV, against a bar of 0.50 and 1.60 for predicting no change"}}, "known_limit": "Against 12 measured cases on GaN and SiC, ten of this method's conduction edges were within about 0.8 eV, as often high as low. MgO's was about 3 eV too low, and that of an oxide of Al and Ti 1.5 eV too high. So a change in the barrier for electrons between insulators was no better than predicting none.", "caveats": ["By our own rule, a cell is partly crystallised if its cations' strongest Bragg peak is over half a perfect crystal's. Glassy ones have 0.15 to 0.4 of it, and some lie between.", "The hybrid's gaps of these glasses can miss those of real films by about 2 eV either way. Silica's is 9.9 eV against a measured 8.9 (Afanas'ev and Stesmans, 2000), and MgO's barriers on GaN are 2.3 eV for holes and 0.1 for electrons, against a measured 1.2 and 2.8 (Supardan and colleagues, 2019)."], "quench_ps": 13.8, "partly_crystallised": false, "density_g_cm3": 6.593, "optical_permittivity_zz": 3.742, "gap_ev": {"r2scan": 3.825, "hse06": 4.899, "dielectric_dependent_pbe0": 5.831, "dielectric_dependent_pbe0_with_vibrations": 5.696}, "cations": {"Ta": {"anions_around": 5.593, "median_bond_angstrom": 1.959}, "Y": {"anions_around": 6.333, "median_bond_angstrom": 2.313}}, "largest_force_left_ev_angstrom": 0.024, "structure_from_learned_potential": {"lattice_angstrom": [[11.811, 0.0, 0.0], [0.0, 11.811, 0.0], [0.0, 0.0, 11.811]], "sites_fractional": [["O", 0.4397, 0.4704, 0.0313], ["O", 0.2123, 0.9493, 0.9769], ["O", 0.405, 0.8545, 0.854], ["O", 0.9411, 0.3783, 0.3041], ["Ta", 0.6465, 0.2378, 0.6996], ["O", 0.9856, 0.9516, 0.633], ["O", 0.6204, 0.2388, 0.5368], ["O", 0.0772, 0.501, 0.812], ["O", 0.8077, 0.0827, 0.0472], ["Y", 0.3155, 0.9245, 0.1463], ["Ta", 0.4903, 0.4069, 0.8992], ["Ta", 0.2112, 0.3409, 0.5625], ["O", 0.9318, 0.3215, 0.8391], ["O", 0.2461, 0.6568, 0.8328], ["Ta", 0.8394, 0.9481, 0.9495], ["O", 0.5082, 0.1129, 0.3781], ["O", 0.7248, 0.719, 0.2871], ["Ta", 0.2614, 0.8093, 0.894], ["O", 0.2979, 0.2747, 0.6949], ["O", 0.1289, 0.4412, 0.4538], ["O", 0.0359, 0.2022, 0.0221], ["O", 0.3934, 0.0649, 0.8124], ["O", 0.2334, 0.3662, 0.8981], ["O", 0.1552, 0.111, 0.8013], ["Ta", 0.9278, 0.3368, 0.6795], ["O", 0.2541, 0.3203, 0.1677], ["Ta", 0.9891, 0.8207, 0.7358], ["Ta", 0.1862, 0.6779, 0.1644], ["O", 0.4296, 0.2603, 0.9185], ["O", 0.7096, 0.3815, 0.3632], ["O", 0.5638, 0.5617, 0.312], ["O", 0.6477, 0.6439, 0.0777], ["O", 0.5242, 0.8385, 0.1624], ["O", 0.234, 0.1639, 0.9872], ["Y", 0.3283, 0.1843, 0.2883], ["Ta", 0.0023, 0.5725, 0.9355], ["O", 0.7986, 0.5072, 0.2098], ["Ta", 0.6725, 0.8847, 0.5667], ["Ta", 0.7973, 0.3301, 0.2254], ["Ta", 0.9163, 0.0544, 0.5333], ["O", 0.1652, 0.8266, 0.2142], ["O", 0.3914, 0.8937, 0.3224], ["Ta", 0.821, 0.055, 0.2385], ["O", 0.0667, 0.4384, 0.0387], ["O", 0.5863, 0.0867, 0.7173], ["Y", 0.4419, 0.4724, 0.2095], ["Ta", 0.0865, 0.9501, 0.321], ["Ta", 0.3065, 0.1918, 0.8325], ["Ta", 0.6729, 0.7868, 0.1553], ["O", 0.9019, 0.1955, 0.5953], ["O", 0.2921, 0.7565, 0.0441], ["O", 0.1387, 0.8517, 0.79], ["O", 0.2472, 0.4886, 0.6354], ["O", 0.5395, 0.3326, 0.7443], ["O", 0.7762, 0.6021, 0.7372], ["O", 0.933, 0.0904, 0.8692], ["O", 0.9707, 0.7095, 0.6294], ["O", 0.7891, 0.8354, 0.0521], ["O", 0.2691, 0.2482, 0.453], ["O", 0.6918, 0.1947, 0.2625], ["O", 0.6481, 0.9567, 0.9042], ["O", 0.6369, 0.3927, 0.1452], ["Ta", 0.0123, 0.5023, 0.3643], ["Ta", 0.2414, 0.5042, 0.7902], ["O", 0.8561, 0.5432, 0.9856], ["Ta", 0.7117, 0.5617, 0.3517], ["O", 0.8197, 0.3316, 0.0585], ["O", 0.4393, 0.0602, 0.1819], ["O", 0.7284, 0.2099, 0.8518], ["O", 0.4663, 0.3264, 0.3273], ["O", 0.8521, 0.8812, 0.8038], ["O", 0.7668, 0.0035, 0.5979], ["O", 0.9743, 0.7051, 0.8566], ["O", 0.7685, 0.3405, 0.6762], ["O", 0.077, 0.5936, 0.2534], ["O", 0.9933, 0.9369, 0.9897], ["O", 0.2116, 0.0419, 0.2575], ["O", 0.8189, 0.0501, 0.3966], ["O", 0.702, 0.5618, 0.5093], ["O", 0.568, 0.8614, 0.6868], ["Ta", 0.7142, 0.4997, 0.0519], ["Ta", 0.5308, 0.9642, 0.8051], ["O", 0.0818, 0.2927, 0.6322], ["O", 0.7688, 0.7668, 0.5529], ["O", 0.8925, 0.5879, 0.4157], ["O", 0.8935, 0.1971, 0.2203], ["Ta", 0.095, 0.066, 0.9388], ["O", 0.5985, 0.9074, 0.4317], ["Ta", 0.5204, 0.967, 0.2923], ["Ta", 0.162, 0.3159, 0.039], ["O", 0.933, 0.4749, 0.6064], ["Ta", 0.5936, 0.2508, 0.3818], ["O", 0.9454, 0.9565, 0.2324], ["O", 0.403, 0.4988, 0.8064], ["O", 0.3076, 0.5981, 0.2167], ["O", 0.0986, 0.6549, 0.0316], ["Ta", 0.8323, 0.613, 0.6019], ["O", 0.6885, 0.9548, 0.221], ["O", 0.0898, 0.844, 0.423], ["O", 0.645, 0.4498, 0.9161], ["Ta", 0.8545, 0.218, 0.9423], ["O", 0.0366, 0.0668, 0.4275]]}, "structure_after_r2scan": {"lattice_angstrom": [[12.102, 0.301, -0.279], [0.301, 11.472, 0.183], [-0.279, 0.183, 11.453]], "sites_fractional": [["O", 0.4452, 0.4778, 0.0222], ["O", 0.2356, 0.9411, 0.9799], ["O", 0.3851, 0.8294, 0.8366], ["O", 0.9198, 0.3868, 0.2956], ["Ta", 0.6663, 0.2022, 0.7072], ["O", 0.9797, 0.9726, 0.6291], ["O", 0.6076, 0.2435, 0.5481], ["O", 0.0791, 0.5019, 0.8003], ["O", 0.8286, 0.0756, 0.0512], ["Y", 0.3239, 0.9031, 0.1677], ["Ta", 0.497, 0.3982, 0.8965], ["Ta", 0.1913, 0.3361, 0.5584], ["O", 0.9332, 0.3286, 0.8341], ["O", 0.249, 0.6376, 0.8296], ["Ta", 0.8855, 0.943, 0.9661], ["O", 0.5102, 0.1152, 0.3872], ["O", 0.698, 0.7332, 0.2576], ["Ta", 0.252, 0.7885, 0.8977], ["O", 0.286, 0.2922, 0.714], ["O", 0.1235, 0.4225, 0.424], ["O", 0.0478, 0.2019, 0.0372], ["O", 0.4035, 0.0603, 0.8109], ["O", 0.2326, 0.3644, 0.9102], ["O", 0.1708, 0.109, 0.8071], ["Ta", 0.9118, 0.369, 0.6648], ["O", 0.2594, 0.3253, 0.1804], ["Ta", 0.9796, 0.8281, 0.7184], ["Ta", 0.16, 0.6734, 0.1642], ["O", 0.4296, 0.2556, 0.938], ["O", 0.6957, 0.3914, 0.3642], ["O", 0.5456, 0.5738, 0.2984], ["O", 0.6458, 0.6585, 0.0414], ["O", 0.5095, 0.8467, 0.1575], ["O", 0.2439, 0.1599, 0.0043], ["Y", 0.3313, 0.1798, 0.3076], ["Ta", 0.9975, 0.571, 0.919], ["O", 0.7725, 0.5191, 0.202], ["Ta", 0.6837, 0.9206, 0.6125], ["Ta", 0.7764, 0.3302, 0.2249], ["Ta", 0.9111, 0.0852, 0.5216], ["O", 0.1606, 0.823, 0.2209], ["O", 0.4185, 0.8801, 0.3478], ["Ta", 0.8182, 0.0431, 0.2358], ["O", 0.0673, 0.4464, 0.0413], ["O", 0.6042, 0.0399, 0.7272], ["Y", 0.4212, 0.4798, 0.2034], ["Ta", 0.0944, 0.9551, 0.33], ["Ta", 0.3138, 0.1895, 0.8469], ["Ta", 0.6526, 0.8095, 0.1093], ["O", 0.8997, 0.2424, 0.545], ["O", 0.287, 0.7354, 0.0536], ["O", 0.1201, 0.8436, 0.7977], ["O", 0.231, 0.4895, 0.6154], ["O", 0.5563, 0.2858, 0.7712], ["O", 0.8531, 0.5307, 0.7005], ["O", 0.9623, 0.0875, 0.8817], ["O", 0.9886, 0.7126, 0.6062], ["O", 0.8005, 0.8418, 0.0528], ["O", 0.2651, 0.2253, 0.4755], ["O", 0.6825, 0.1955, 0.2705], ["O", 0.5924, 0.8979, 0.9507], ["O", 0.6445, 0.3827, 0.1212], ["Ta", 0.9905, 0.5026, 0.3646], ["Ta", 0.2414, 0.4848, 0.7774], ["O", 0.8545, 0.5459, 0.9709], ["Ta", 0.6909, 0.5859, 0.3357], ["O", 0.8299, 0.3368, 0.0571], ["O", 0.4301, 0.0559, 0.197], ["O", 0.7557, 0.1893, 0.8576], ["O", 0.457, 0.3337, 0.3302], ["O", 0.8581, 0.9066, 0.8096], ["O", 0.7682, 0.0626, 0.6175], ["O", 0.9491, 0.7064, 0.8347], ["O", 0.7671, 0.3236, 0.6769], ["O", 0.0479, 0.6029, 0.248], ["O", 0.0325, 0.9248, 0.0152], ["O", 0.2159, 0.037, 0.2684], ["O", 0.8134, 0.0322, 0.4021], ["O", 0.7027, 0.6112, 0.5005], ["O", 0.5776, 0.8336, 0.7001], ["Ta", 0.7179, 0.508, 0.0321], ["Ta", 0.5116, 0.9261, 0.8145], ["O", 0.069, 0.306, 0.6428], ["O", 0.7965, 0.7979, 0.6138], ["O", 0.8781, 0.6274, 0.3952], ["O", 0.8771, 0.1908, 0.2321], ["Ta", 0.1175, 0.0627, 0.9487], ["O", 0.6207, 0.9248, 0.4657], ["Ta", 0.5302, 0.9659, 0.3052], ["Ta", 0.1646, 0.3173, 0.0504], ["O", 0.9409, 0.4773, 0.53], ["Ta", 0.5887, 0.2588, 0.3881], ["O", 0.9454, 0.9446, 0.2437], ["O", 0.4029, 0.477, 0.7872], ["O", 0.2741, 0.582, 0.2298], ["O", 0.0911, 0.6675, 0.0079], ["Ta", 0.8516, 0.6321, 0.5664], ["O", 0.6778, 0.9618, 0.2108], ["O", 0.1273, 0.8607, 0.4486], ["O", 0.6421, 0.4597, 0.896], ["Ta", 0.8802, 0.2251, 0.9466], ["O", 0.0295, 0.0807, 0.4188]]}, "run_times": ["r²SCAN and HSE06 on the channel's crystal in our DFT code (4 atoms): 11 s on 16 vCPUs (Intel Xeon).", "melt, quench and vibrations of the glass with PET-MAD, 6 runs (102 atoms): 2,096 to 2,597 s each on 4 vCPUs (AMD EPYC).", "r²SCAN relaxation of the glass in our DFT code, 6 runs (102 atoms): 348 to 755 s each on 16 vCPUs (AMD EPYC).", "levels of the glass in our DFT code, once with HSE06 and twice with dielectric-dependent PBE0, 6 runs (102 atoms): 241 to 563 s each on 16 vCPUs (AMD EPYC).", "melt and quench of the insulator on the channel with PET-MAD, 10 runs (279 atoms): 862 to 1,894 s each on 16 vCPUs (AMD EPYC, Intel Xeon).", "r²SCAN relaxation of the stack in our DFT code, 10 runs (369 atoms): 432 to 1,360 s each on 16 vCPUs (AMD EPYC, Intel Xeon)."]}